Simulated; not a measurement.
{"material": "Ru(0001) on CaWO₄(112) (scheelite structure)", "family": "metal films on oxides and halides", "design": {"metal": "Ru(0001)", "substrate": "CaWO4(112)"}, "interface": "Ru(0001) on CaWO₄(112) (scheelite structure)", "metal_structure": "hcp", "model": "A clean film on a clean face, at 0 K. It is strained to a common cell with at least six of its atoms to a layer, and never to a smaller one or a multiple of that, even where the two lattices match, so it usually meets the face at many different sites. The work of adhesion is the work to part them, or twice the metal's surface energy if that is less. The contact angle follows from it by the Young–Dupré equation.", "method": "r²SCAN+rVV10 with PAW at 450 eV, in the DFT code. The learned potential PET-MAD searched for the face's reconstruction and the film's placing, and DFT relaxed the lowest that it found, with the ceramic's lower half held and the film's outer layers rigid. There is no dipole correction. Each material's crystal and surface energy, and an insulator's band edges, were calculated once beforehand, and aren't among this design's timed runs.", "check_against_measurements": {"summary": "The work of adhesion was compared with published wetting, mostly read at second hand (Harding 1970, Ogino 1973, Li 1992, Gladkikh 2015, and others). Nearly all is of liquid drops, whose works were divided by 0.78, the median ratio of the liquids' measured tensions to the calculated surface energies. On 46 pairs, changes were 0.73 J/m² off, against 0.84 for predicting none, but changes of substrate alone were no better than predicting none, and Fe, Co and Ni on silica came out about 1 J/m² too low. So the least change is supported only for a change of metal. A single contact angle, fitted to all pairs, does better, at 0.60. Pairs that reacted in the laboratory were left out, though some are allowed here, such as Ti on MgO. The angle was not scored, and the height and the barrier are unchecked. Three pairs that were found later, on Y₂O₃ and BaTiO₃, were missed by 0.4 to 0.6 J/m², and leave those figures nearly as they are. Only 16 of the listed crystals were compared, so the rest are unchecked, as are films of Sb, Bi and compounds.", "properties": {"work of adhesion": {"bar": "missed, with an error in a change of 0.73 J/m² where at most 0.45 was allowed, and 73% of signs right where 80% were needed", "least_change_taken_as_resolved": "0.8 J/m²"}}, "failed": {"a work of adhesion's change between two substrates": "an error in a change of 0.68 J/m², against a bar of 0.45 and 0.60 for predicting no change"}}, "known_limit": "The work to part is the strained film's, while the metal's surface energy is the unstrained one. The contact angle, the cap on the work of adhesion and any interface energy therefore mix the two, and may be biased where the strain changes the film's area by over 5%, as it does in this cell. The size of that bias wasn't calculated.", "warnings": ["There is no Hubbard U, and no spin unless the metal is a magnet, so electrons that pass to the oxide's cations are poorly described."], "work_of_adhesion_J_per_m2": 0.96, "work_to_part_J_per_m2": 0.96, "work_to_part_before_sides_relax_J_per_m2": 1.22, "work_to_part_by_PET_MAD_J_per_m2": 0.48, "given_back_as_sides_relax_J_per_m2": {"film": 0.05, "ceramic": 0.2}, "contact_angle_degrees": 135, "metal_surface_energy_J_per_m2": 3.24, "ceramic_surface_energy_mean_of_both_faces_J_per_m2": 0.85, "first_layer_above_highest_ceramic_atom_angstrom": 1.68, "first_layer_to_nearest_ceramic_atom": {"Ru–O": {"least_angstrom": 1.96, "mean_angstrom": 2.8, "film_atoms": 15, "film_atoms_near_the_least": 4, "near_means_within_angstrom": 0.35}, "Ru–Ca": {"least_angstrom": 3.18, "mean_angstrom": 3.83, "film_atoms": 15, "film_atoms_near_the_least": 4, "near_means_within_angstrom": 0.35}, "Ru–W": {"least_angstrom": 3.41, "mean_angstrom": 3.95, "film_atoms": 15, "film_atoms_near_the_least": 7, "near_means_within_angstrom": 0.35}}, "in_the_top_angstrom_of_a_cell_of_the_bare_face": "2 O", "area_angstrom2": 99.3, "film_principal_strains": [0.0534, -0.0011], "angle_as_laid_between_film_shortest_in_plane_bond_and_face_shortest_repeat_degrees": 0.0, "k_mesh": [3, 3, 1], "electron_barrier_with_HSE06_edges_eV": 1.35, "ceramic_HSE06_gap_on_its_mesh_eV": 5.69, "barrier_range_over_the_middle_atoms_eV": 0.7, "barrier_definition": "The bulk's HSE06 conduction edge, lined up on the electrostatic potential at the slab's middle atoms, less the slab's r²SCAN+rVV10 Fermi level. The range is the span of those atoms' line-ups. That span is between single sites of a thin, relaxed slab, and isn't the mean's error. In 173 test designs the innermost atoms alone moved the mean by at most about 0.25 eV.", "bulk_HSE06_and_r2SCAN_edges_seconds_on_16_CPUs": 57, "crystals": ["CaWO₄ is indexed in I41/a, with a = 5.217 Å, c = 11.261 Å, as DFT relaxed it. It started from the Crystallography Open Database's entry 9009627, which PET-MAD relaxed first."], "structure_relaxed_by_PET_MAD": {"cell_angstrom": [[-7.377, 6.731, 0.0], [-7.377, -6.731, 0.0], [0.0, 0.0, 28.461]], "elements": ["O", "O", "O", "O", "O", "O", "O", "O", "Ca", "Ca", "W", "W", "Ca", "Ca", "W", "W", "O", "O", "O", "O", "O", "O", "O", "O", "O", "O", "O", "O", "O", "O", "O", "O", "Ca", "Ca", "Ca", "Ca", "W", "W", "W", "W", "O", "O", "O", "O", "O", "O", "O", "O", "O", "O", "O", "O", "O", "O", "O", "O", "Ca", "Ca", "Ca", "Ca", "W", "W", "W", "W", "O", "O", "O", "O", "O", "O", "O", "O", "Ru", "Ru", "Ru", "Ru", "Ru", "Ru", "Ru", "Ru", "Ru", "Ru", "Ru", "Ru", "Ru", "Ru", "Ru", "Ru", "Ru", "Ru", "Ru", "Ru", "Ru", "Ru", "Ru", "Ru", "Ru", "Ru", "Ru", "Ru", "Ru", "Ru", "Ru", "Ru", "Ru", "Ru", "Ru", "Ru", "Ru", "Ru", "Ru", "Ru", "Ru", "Ru", "Ru", "Ru", "Ru", "Ru", "Ru", "Ru", "Ru", "Ru", "Ru", "Ru", "Ru", "Ru", "Ru", "Ru", "Ru", "Ru", "Ru", "Ru"], "positions_angstrom": [[-9.117, -0.855, 5.5], [-1.74, -0.855, 5.5], [-8.802, -4.587, 6.403], [-8.802, 2.145, 6.403], [-7.004, 4.365, 6.609], [-7.004, -2.366, 6.609], [-5.85, 1.758, 6.784], [-5.85, -4.973, 6.784], [-3.603, 2.586, 7.294], [-10.98, 2.586, 7.294], [-7.329, -4.004, 7.193], [-7.329, 2.727, 7.193], [-13.045, -0.562, 7.32], [-5.668, -0.562, 7.32], [-9.269, -0.667, 7.193], [-1.892, -0.667, 7.193], [-3.421, 0.295, 7.413], [-10.798, 0.295, 7.413], [-9.688, -2.28, 7.883], [-9.688, 4.451, 7.883], [-7.765, 0.026, 7.971], [-0.388, 0.026, 7.971], [-5.164, 4.043, 8.538], [-5.164, -2.688, 8.538], [-7.637, -4.003, 8.974], [-7.637, 2.728, 8.974], [-5.17, 0.037, 9.501], [-12.547, 0.037, 9.501], [-3.374, 2.286, 9.596], [-10.751, 2.286, 9.596], [-9.6, -0.321, 10.017], [-2.223, -0.321, 10.017], [-9.222, -2.698, 10.288], [-9.222, 4.033, 10.288], [-7.377, -6.064, 10.288], [-7.377, 0.667, 10.288], [-5.533, 4.033, 10.288], [-5.533, -2.698, 10.288], [-3.689, 0.667, 10.288], [-11.066, 0.667, 10.288], [-7.0, 5.017, 10.732], [-6.986, -1.698, 10.706], [-5.823, 2.438, 11.015], [-5.833, -4.299, 11.015], [-11.437, -2.097, 11.094], [-4.081, -2.077, 11.108], [-8.955, -4.789, 11.839], [-8.833, 2.051, 11.636], [-4.021, 0.676, 12.051], [-11.398, 0.637, 12.045], [-8.849, -2.049, 12.604], [-8.925, 4.727, 12.513], [-6.828, 0.303, 12.645], [-14.246, 0.251, 12.538], [-5.749, 4.363, 13.166], [-5.88, -2.402, 13.204], [-5.522, 2.093, 13.482], [-5.548, -4.719, 13.405], [-10.957, -1.399, 13.43], [-3.655, -1.473, 13.379], [-9.289, -4.832, 13.594], [-9.205, 2.076, 13.383], [-7.314, -1.324, 13.212], [-7.288, 5.322, 13.054], [-3.262, 3.034, 13.996], [-10.749, 2.95, 13.639], [-2.493, 0.342, 14.251], [-9.453, 0.404, 13.878], [-7.729, -4.482, 14.411], [-7.773, 2.751, 14.258], [-7.606, 5.636, 14.725], [-7.528, -1.112, 14.953], [-22.514, -2.284, 16.712], [-25.028, -0.971, 16.71], [-27.374, 0.368, 16.666], [-19.999, -0.974, 16.682], [-22.51, 0.342, 16.677], [-25.035, 1.716, 16.677], [-19.999, -3.661, 16.686], [-17.612, 0.359, 16.557], [-20.045, 1.701, 16.686], [-22.528, 3.014, 16.583], [-17.642, -2.352, 16.681], [-22.468, -4.946, 16.593], [-17.687, 3.086, 16.588], [-20.016, 4.423, 16.674], [-22.475, 5.747, 16.687], [-20.897, -2.329, 18.72], [-23.369, -0.97, 18.727], [-25.843, 0.371, 18.734], [-18.432, -0.954, 18.679], [-20.925, 0.37, 18.714], [-23.34, 1.729, 18.668], [-25.824, 3.062, 18.725], [-15.988, 0.389, 18.648], [-18.402, 1.705, 18.666], [-20.949, 3.067, 18.688], [-23.348, 4.39, 18.675], [-20.929, -5.015, 18.689], [-23.385, -3.689, 18.657], [-25.828, -2.341, 18.706], [-20.898, 5.757, 18.711], [-22.529, -2.323, 20.833], [-24.988, -0.977, 20.833], [-27.447, 0.369, 20.833], [-20.07, -0.977, 20.833], [-22.529, 0.369, 20.833], [-24.988, 1.715, 20.833], [-20.07, -3.67, 20.833], [-17.61, 0.369, 20.833], [-20.07, 1.715, 20.833], [-22.529, 3.062, 20.833], [-17.61, -2.323, 20.833], [-22.529, -5.016, 20.833], [-17.61, 3.062, 20.833], [-20.07, 4.408, 20.833], [-22.529, 5.754, 20.833], [-20.889, -2.323, 22.961], [-23.348, -0.977, 22.961], [-25.808, 0.369, 22.961], [-18.43, -0.977, 22.961], [-20.889, 0.369, 22.961], [-23.348, 1.716, 22.961], [-25.808, 3.062, 22.961], [-15.971, 0.369, 22.961], [-18.43, 1.716, 22.961], [-20.889, 3.062, 22.961], [-23.348, 4.408, 22.961], [-20.889, -5.016, 22.961], [-23.348, -3.67, 22.961], [-25.808, -2.323, 22.961], [-20.889, 5.754, 22.961]]}, "structure_relaxed_by_DFT": {"cell_angstrom": [[-7.377, 6.731, 0.0], [-7.377, -6.731, 0.0], [0.0, 0.0, 28.461]], "elements": ["O", "O", "O", "O", "O", "O", "O", "O", "Ca", "Ca", "W", "W", "Ca", "Ca", "W", "W", "O", "O", "O", "O", "O", "O", "O", "O", "O", "O", "O", "O", "O", "O", "O", "O", "Ca", "Ca", "Ca", "Ca", "W", "W", "W", "W", "O", "O", "O", "O", "O", "O", "O", "O", "O", "O", "O", "O", "O", "O", "O", "O", "Ca", "Ca", "Ca", "Ca", "W", "W", "W", "W", "O", "O", "O", "O", "O", "O", "O", "O", "Ru", "Ru", "Ru", "Ru", "Ru", "Ru", "Ru", "Ru", "Ru", "Ru", "Ru", "Ru", "Ru", "Ru", "Ru", "Ru", "Ru", "Ru", "Ru", "Ru", "Ru", "Ru", "Ru", "Ru", "Ru", "Ru", "Ru", "Ru", "Ru", "Ru", "Ru", "Ru", "Ru", "Ru", "Ru", "Ru", "Ru", "Ru", "Ru", "Ru", "Ru", "Ru", "Ru", "Ru", "Ru", "Ru", "Ru", "Ru", "Ru", "Ru", "Ru", "Ru", "Ru", "Ru", "Ru", "Ru", "Ru", "Ru", "Ru", "Ru"], "positions_angstrom": [[-9.117, -0.855, 5.5], [-1.74, -0.855, 5.5], [-8.802, -4.587, 6.403], [-8.802, 2.145, 6.403], [-7.004, 4.365, 6.609], [-7.004, -2.366, 6.609], [-5.85, 1.758, 6.784], [-5.85, -4.973, 6.784], [-3.603, 2.586, 7.294], [-10.98, 2.586, 7.294], [-7.329, -4.004, 7.193], [-7.329, 2.727, 7.193], [-13.045, -0.562, 7.32], [-5.668, -0.562, 7.32], [-9.269, -0.667, 7.193], [-1.892, -0.667, 7.193], [-3.421, 0.295, 7.413], [-10.798, 0.295, 7.413], [-9.688, -2.28, 7.883], [-9.688, 4.451, 7.883], [-7.765, 0.026, 7.971], [-0.388, 0.026, 7.971], [-5.164, 4.043, 8.538], [-5.164, -2.688, 8.538], [-7.637, -4.003, 8.974], [-7.637, 2.728, 8.974], [-5.17, 0.037, 9.501], [-12.547, 0.037, 9.501], [-3.374, 2.286, 9.596], [-10.751, 2.286, 9.596], [-9.6, -0.321, 10.017], [-2.223, -0.321, 10.017], [-9.222, -2.698, 10.288], [-9.222, 4.033, 10.288], [-7.377, -6.064, 10.288], [-7.377, 0.667, 10.288], [-5.533, 4.033, 10.288], [-5.533, -2.698, 10.288], [-3.689, 0.667, 10.288], [-11.066, 0.667, 10.288], [-7.012, 5.018, 10.68], [-7.0, -1.701, 10.652], [-5.804, 2.415, 10.963], [-5.81, -4.319, 10.975], [-11.425, -2.075, 11.057], [-4.078, -2.049, 11.082], [-8.952, -4.779, 11.738], [-8.855, 2.033, 11.578], [-4.008, 0.69, 12.048], [-11.39, 0.647, 12.041], [-8.851, -2.053, 12.565], [-8.934, 4.703, 12.482], [-6.839, 0.303, 12.582], [-14.283, 0.252, 12.52], [-5.756, 4.342, 13.054], [-5.89, -2.416, 13.104], [-5.523, 2.089, 13.462], [-5.565, -4.73, 13.403], [-10.954, -1.416, 13.382], [-3.653, -1.481, 13.377], [-9.287, -4.844, 13.507], [-9.204, 2.061, 13.34], [-7.313, -1.323, 13.165], [-7.299, 5.306, 13.026], [-3.25, 3.017, 13.938], [-10.742, 2.93, 13.641], [-2.463, 0.33, 14.19], [-9.427, 0.392, 13.87], [-7.751, -4.459, 14.356], [-7.773, 2.75, 14.212], [-7.595, 5.595, 14.703], [-7.474, -1.12, 14.914], [-22.527, -2.301, 16.646], [-25.052, -0.98, 16.63], [-27.382, 0.36, 16.594], [-20.019, -0.987, 16.611], [-22.509, 0.323, 16.621], [-25.063, 1.705, 16.614], [-20.004, -3.682, 16.618], [-17.618, 0.344, 16.515], [-20.05, 1.685, 16.603], [-22.525, 3.004, 16.529], [-17.666, -2.358, 16.616], [-22.491, -4.967, 16.542], [-17.705, 3.075, 16.544], [-20.028, 4.404, 16.604], [-22.486, 5.733, 16.65], [-20.915, -2.341, 18.638], [-23.38, -0.988, 18.639], [-25.855, 0.357, 18.627], [-18.449, -0.98, 18.588], [-20.912, 0.37, 18.634], [-23.365, 1.708, 18.589], [-25.836, 3.057, 18.623], [-16.0, 0.379, 18.594], [-18.459, 1.695, 18.591], [-20.926, 3.044, 18.61], [-23.371, 4.38, 18.609], [-20.927, -5.032, 18.609], [-23.388, -3.695, 18.593], [-25.839, -2.34, 18.602], [-20.906, 5.745, 18.634], [-22.536, -2.335, 20.706], [-24.996, -0.989, 20.706], [-27.455, 0.357, 20.706], [-20.077, -0.989, 20.706], [-22.536, 0.357, 20.706], [-24.996, 1.704, 20.706], [-20.077, -3.681, 20.706], [-17.618, 0.357, 20.706], [-20.077, 1.704, 20.706], [-22.536, 3.05, 20.706], [-17.618, -2.335, 20.706], [-22.536, -5.028, 20.706], [-17.618, 3.05, 20.706], [-20.077, 4.396, 20.706], [-22.536, 5.742, 20.706], [-20.897, -2.335, 22.834], [-23.356, -0.989, 22.834], [-25.815, 0.357, 22.834], [-18.438, -0.989, 22.834], [-20.897, 0.357, 22.834], [-23.356, 1.704, 22.834], [-25.815, 3.05, 22.834], [-15.979, 0.357, 22.834], [-18.438, 1.704, 22.834], [-20.897, 3.05, 22.834], [-23.356, 4.396, 22.834], [-20.897, -5.028, 22.834], [-23.356, -3.681, 22.834], [-25.815, -2.335, 22.834], [-20.897, 5.742, 22.834]]}, "run_times": ["search of a film's placings with PET-MAD (132 atoms): 141 s on 16 vCPUs (AMD EPYC).", "r²SCAN+rVV10 relaxation of a slab, 5 runs (60 to 132 atoms): 107 to 425 s each on 16 vCPUs (AMD EPYC, Intel Xeon).", "r²SCAN+rVV10 levels of a slab (132 atoms): 123 s on 16 vCPUs (Intel Xeon)."]}